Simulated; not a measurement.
{"formula": "GaAlSb2", "space_group": "R3m", "property": "large polarons", "method": {"name": "r²SCAN+rVV10, by Fröhlich's model and Feynman's solution of it, from the band masses, the Born charges and the vibrations at Γ, with the response to a field in r²SCAN", "program": "dft", "known_error": "In our tests on six simple semiconductors and halides, the electrons' coupling lay within 20% of the value that follows from measurements in five (listed by Devreese, arXiv:cond-mat/0004497) and was half of it in CuCl (whose measured phonon we took from memory), and holes, edges of d or f bands and compounds of Pb, Bi or Po weren't tested."}, "notes": ["Spin–orbit coupling is left out. Where the edge is made of the p, d or f levels of Sb, it can change a mass severalfold, and the other values change with the mass.", "Masses are in electron masses, at the polar phonons' energy from each band edge, and α is the Fröhlich coupling. The model leaves out short-range forces, which can trap a carrier whatever its α.", "The remaining notes are on the crystal's structure and ground state.", "Without spin–orbit coupling, a narrow gap in r²SCAN+rVV10 of a compound of Sb, Te, Hg or Tl can be too wide as well as too narrow.", "With spin–orbit coupling a gap in r²SCAN+rVV10 is usually too narrow, so it needn't be nearer the real one than the gap without."], "caution": "Some of these results are doubtful; see the notes after them.", "values": {"electron_frohlich_coupling": 0.038, "electron_polaron_binding_meV": 1.2, "electron_polaron_mass_m_e": 0.064, "hole_frohlich_coupling": 0.087, "hole_polaron_binding_meV": 2.9, "hole_polaron_mass_m_e": 0.37, "mean_longitudinal_polar_phonon_meV": 33}, "structure": {"cell": {"a": 4.337, "c": 21.236}, "sites": [["Ga", "3a", 0, 0, 0], ["Al", "3a", 0, 0, 0.4997], ["Sb", "3a", 0, 0, 0.1246], ["Sb", "3a", 0, 0, 0.6253]], "relaxed_in": "r²SCAN+rVV10", "starting_structure": "a calculated one from the Materials Project"}, "ground_state": {"method": "r²SCAN+rVV10", "program": "dft", "energy_above_hull_meV_per_atom": 3, "magnetic_order": "none"}, "notes_on_the_results": {"notes": ["ε∞ is 12.53 and ε₀ is 13.8, and 1/ε∞ − 1/ε₀, as a mean over directions, is 0.00718. The longitudinal polar modes that screen most lie between 27 and 41 meV.", "Electrons, at Γ: the conductivity mass is 0.064, and α uses ⟨√m⟩² = 0.065. Summed over the polar modes, α is 0.04, and with a mean phonon of 33 meV the length √(ħ/2mω) is 42.0 Å. The polaron is bound by 1.2 meV, and its mass is 0.064.", "Holes, at Γ: the conductivity mass is 0.36, and α uses ⟨√m⟩² = 0.35, over 3 bands. Summed over the polar modes, α is 0.09, and with a mean phonon of 33 meV the length √(ħ/2mω) is 18.2 Å. The polaron is bound by 2.9 meV, and its mass is 0.37. By direction and band, the masses run from about 0.050 to 1.6 or more, so one mass stands for them only roughly.", "With so narrow a calculated gap, ε∞ and a light band's mass can be far off, and the polarons' values with them."]}, "run_times": {"this_property": ["r²SCAN+rVV10 finite-difference Γ-point phonons with their ground state (4 atoms, 392 k-points): 56 s on 16 vCPUs (AMD EPYC).", "r²SCAN DFPT permittivity and Born charges with their ground state (4 atoms, 392 k-points, 1,728-point k-mesh for the field's response in a reduced basis): 95 s on 16 vCPUs (AMD EPYC).", "r²SCAN+rVV10 single point with band energies (4 atoms, 196 k-points, bands at 56 k-points): 6 s on 4 vCPUs (AMD EPYC).", "Together these used 41 vCPU-minutes."]}}